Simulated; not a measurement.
{"formula": "Ba2SrMoO6", "space_group": "C2/m", "property": "band gap under pressure", "method": {"name": "r²SCAN, from cells of slightly less and more volume with the shape and atoms relaxed, at 0 K", "program": "dft", "known_error": "In our tests of r²SCAN on nine mostly stiff crystals without moments, the gap's dE/d ln V was on average 1.0 eV from the measured one and its dE/dP 7 meV per GPa, though a soft crystal's error per GPa can be many times that."}, "notes": ["The remaining notes are on the crystal's structure and ground state.", "The gap in r²SCAN is typically 20 to 30% too narrow, by our tests."], "structure": {"cell": {"a": 10.422, "b": 6.023, "c": 6.133, "beta": 124.99}, "sites": [["Ba", "4i", 0.2476, 0, 0.7404], ["Sr", "2a", 0, 0, 0], ["Mo", "2d", 0, 0.5, 0.5], ["O", "4i", 0.2818, 0, 0.209], ["O", "8j", 0.0407, 0.2747, 0.3238]], "relaxed_in": "r²SCAN", "starting_structure": "a calculated one from the Alexandria database"}, "values": {"gap_slope_with_pressure_meV_per_GPa": 10.8, "gap_slope_with_log_volume_eV": -1.2, "least_direct_gap_slope_with_log_volume_eV": -1.84, "hydrostatic_bulk_modulus_GPa": 111}, "ground_state": {"method": "r²SCAN", "program": "dft", "energy_above_hull_meV_per_atom": 0, "band_gap_eV": 2.57, "magnetic_order": "none"}, "notes_on_the_results": {"notes": ["With 2% less and more volume (steps of 0.02 in ln V), and the shape and atoms relaxed, the pressure changes by +2.34 and −2.12 GPa, which is a bulk modulus of 111 GPa. Each 1% of volume changes a by 0.32%, b by 0.36% and c by 0.26%, and the angles too.", "The r²SCAN gap changes by +24 meV when squeezed and by −24 meV when stretched, so dE/d ln V is −1.20 eV and dE/dP is 10.8 meV per GPa.", "The least direct gap changes by +37 meV when squeezed and by −36 meV when stretched, so its dE/d ln V is −1.84 eV and its dE/dP is 16.5 meV per GPa."]}, "run_times": {"this_property": ["r²SCAN relaxation in a fixed cell, 7 runs (10 atoms, 6×6×6 k-mesh): from 7 s (1 step) to 21 s (4 steps) on 16 vCPUs, summing to 90 s.", "r²SCAN single point with band energies, 3 runs (10 atoms, bands at 73 k-points): from 15 s to 18 s (both of those: 4×4×4 k-mesh) on 4 vCPUs (AMD EPYC), summing to 49 s.", "Together these used 27 vCPU-minutes."]}}